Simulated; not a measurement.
{"formula": "SrCuSn2", "space_group": "Cmcm", "property": "electron–phonon coupling and superconductivity", "method": {"name": "Harmonic phonons and their coupling to the electrons by linear response in r²SCAN, without spin–orbit coupling, and then the isotropic Eliashberg equations, with an assumed μ* of 0.13, the conventional value (arXiv:cond-mat/9604124), which we take at the phonons' root mean square energy", "program": "dft", "known_error": "In our tests on 39 superconductors it gave 0.3 to 5.5 times the measured transition temperature, and typically 1.3 times, on 20 its λ was typically 1.5 times the value inferred from experiment, and a few metals that hardly superconduct, or don't, got transitions of up to 12 K."}, "notes": ["The mesh of phonons stands for a supercell 12 Å wide. The electrons' smearing of 0.4 eV, with which the phonons were calculated, can hide a weak charge-density wave. For the sums over the Fermi surface, the phonons and their coupling were interpolated onto a much denser mesh.", "Our own script gets the gap at 0 K, which is Δ and not 2Δ, from the isotropic transition by Mitrović's fit, the coherence length from that gap, and the penetration depth from λ and the plasma energy, as means over directions for a crystal without defects."], "caution": "Some of these results are doubtful; see the notes after them.", "values": {"electron_phonon_coupling_lambda": 0.46, "lambda_by_the_element_that_moves": {"Sr": 0.1, "Cu": 0.08, "Sn": 0.28}, "three_lowest_branches_share_of_lambda_percent": 39, "most_strongly_coupled_share_of_the_zone_that_gives_half_of_lambda_percent": 39, "superconducting_temperature_K": 0.4, "superconducting_temperature_at_other_mu_star_K": {"0.10": 0.76, "0.16": 0.18}, "superconducting_temperature_anisotropic_K": 0.55, "superconducting_temperature_by_mcmillans_formula_K": 0.47, "superconducting_temperature_by_allen_and_dynes_formula_K": 0.48, "superconducting_gap_meV": 0.061, "london_penetration_depth_nm": 51, "coherence_length_nm": 1900, "sommerfeld_coefficient_with_phonon_enhancement_mJ_per_K2_per_mol_of_formula_units": 4.6, "states_of_both_spins_at_fermi_level_per_eV_per_atom": 0.34, "plasma_energy_eV": 4.7, "root_mean_square_fermi_speed_1e6_m_per_s": 0.8, "coupling_weighted_logarithmic_mean_phonon_energy_meV": 8.6, "coupling_weighted_root_mean_square_phonon_energy_meV": 11, "lambda_times_mean_square_phonon_energy_meV2": 54, "phonon_energy_below_which_half_of_lambda_lies_meV": 8.5, "highest_phonon_energy_meV": 25}, "structure": {"cell": {"a": 4.616, "b": 19.429, "c": 4.543}, "sites": [["Sr", "4c", 0, 0.1084, 0.25], ["Cu", "4c", 0, 0.3244, 0.25], ["Sn", "4c", 0, 0.4566, 0.25], ["Sn", "4c", 0, 0.7496, 0.25]], "relaxed_in": "r²SCAN", "starting_structure": "a measured one from the Crystallography Open Database"}, "ground_state": {"method": "r²SCAN", "program": "dft", "energy_above_hull_meV_per_atom": 0, "magnetic_order": "none"}, "notes_on_the_results": {"notes": ["The anisotropic transition temperature is from equations that let the gap vary over the Fermi surface, and follow the density of states away from the Fermi level. At a quarter of that temperature, the middle 90% of the states at the Fermi level have gaps of 0.041 to 0.109 meV, a spread of 96% of their mean. With a transition under 1 K, that spread is unsure, and isn't among the values.", "With an eighth of the points on the mesh for the Fermi surface, λ comes out within 1%, and the transition within 0.1 K. The full mesh's density of states is within 3% of the converged one. The phonons' own mesh wasn't refined. The phonons were calculated directly at none of the wavevectors that would double the primitive cell, so an instability there could be missed."]}, "run_times": {"this_property": ["r²SCAN single point, 2 runs (8 atoms): 8 s (48 k-points) and 22 s (448 k-points) on 4 vCPUs (AMD EPYC).", "r²SCAN relaxation (8 atoms, 196 k-points, 5 steps): 10 s on 16 vCPUs (AMD EPYC).", "r²SCAN DFPT electron–phonon coupling with its ground state, Boltzmann resistivity and Eliashberg equations (8 atoms, 243 k-points, 9-point q-mesh, 4,608-point fine k- and q-mesh): 34 min on 60 vCPUs (Intel Xeon).", "Together these used 35 vCPU-hours."]}}